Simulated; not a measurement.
{"series": "H that leaves one passivated site, to end on a nearby anion (at H134, a dangling bond on Si, backed by two O and one Si) in a stack of SiO₂ on Si(001) (model 2), by the charge", "what_changes": "the charge", "about": "These values are gathered from the members' own records, and the series may have further members that aren't given here. A pair of members is compared in the methods that have both. The methods disagree on it if two put it in opposite orders, each by more than any stated margin, and it's otherwise too close to tell if one is within that margin. Signs are counted likewise. A percentage is null where the mean size is within the margin. Agreement between methods doesn't show that they're right.", "quantities": [{"quantity": "the reverse barrier, in eV", "methods_and_checks": [{"for": ["no added charge"], "about": "Plane-wave PAW DFT, with waves that fade out about a cutoff of 510 eV and end at 561, the one k-point (¼, ¼, ¼) and 0.01 eV of Gaussian smearing. A learned potential proposed each route, and r²SCAN and HSE06 each relaxed its ends and its elastic band, unless a member's note says otherwise. The other hybrids are single points on HSE06's path, and the other functionals on r²SCAN's. Each member has its own lowest route, so the partner atoms can differ, as well as what the series changes. A route has a start and an end. Each is this route's own local minimum, with the reactants or the products side by side, and their lowest form can lie well under it. Against 10 measured activation energies of H₂'s reaction with dangling bonds and of the H's loss, with zero-point terms, HSE06 was 0.35 eV off on average (16% of their size). That missed our marks, but beat predicting no change between like cases. The others' mean misses were: HISS 0.36 eV (17%), r²SCAN 0.39 eV (18%). At the Si and Ge of a channel, its barriers counted from H₂ in the gas were on average 0.33 eV too low (21%), and its energies to free an H atom 0.48 eV too high (18%). Some of the measured barriers count from H₂ dissolved in the oxide, which could move that first error by 0.1 eV (6%) either way. Those are all in Si, SiGe, SiC or SiO₂, and no other material's, passivant's or step's energy was checked."}, {"for": ["+1"], "about": "Plane-wave PAW DFT, with waves that fade out about a cutoff of 510 eV and end at 561, the one k-point (¼, ¼, ¼) and 0.01 eV of Gaussian smearing. A learned potential proposed each route, and r²SCAN and HSE06 each relaxed its ends and its elastic band, unless a member's note says otherwise. The other hybrids are single points on HSE06's path, and the other functionals on r²SCAN's. Each member has its own lowest route, so the partner atoms can differ, as well as what the series changes. A route has a start and an end. Each is this route's own local minimum, with the reactants or the products side by side, and their lowest form can lie well under it. Against 10 measured activation energies of H₂'s reaction with dangling bonds and of the H's loss, with zero-point terms, HSE06 was 0.35 eV off on average (16% of their size). That missed our marks, but beat predicting no change between like cases. The others' mean misses were: HISS 0.36 eV (17%), r²SCAN 0.39 eV (18%). At the Si and Ge of a channel, its barriers counted from H₂ in the gas were on average 0.33 eV too low (21%), and its energies to free an H atom 0.48 eV too high (18%). Some of the measured barriers count from H₂ dissolved in the oxide, which could move that first error by 0.1 eV (6%) either way. Those are all in Si, SiGe, SiC or SiO₂, and no other material's, passivant's or step's energy was checked. For SiO₂ on Si(001) (model 2), the HSE06 barrier for holes from Si into amorphous SiO₂, as a mean over its interfaces, is 0.73 eV (16%) under the median of 4 laboratories' measurements. For SiO₂ on Si(001) (model 2), the HSE06 barrier for electrons from the valence edge of Si into amorphous SiO₂, as a mean over its interfaces, is 0.51 eV (12%) under the median of 2 laboratories' measurements. "}], "members": [{"member": "no added charge", "note": "It breaks Si133–H258. It forms O215–H258. ", "HSE06": 1.04, "HISS": 1.12, "r²SCAN": 0.92, "RPBE": 0.94}, {"member": "+1", "note": "It breaks Si133–H258. It forms O244–H258.", "HSE06": 0.17, "HISS": 0.24, "r²SCAN": 0.08}], "agreement": {"margin": 0.05, "all methods": {"on_each_member's_sign": {"agree": 2, "disagree": 0}, "on_each_pair's_order": {"agree": 1, "disagree": 0}}, "HISS against HSE06": {"on_each_member's_sign": {"agree": 2, "disagree": 0}, "on_each_pair's_order": {"agree": 1, "disagree": 0}, "mean_difference": 0.075, "mean_absolute_difference_as_percent_of_the_mean_size": 12.4, "mean_absolute_difference_in_changes_between_members_as_percent_of_their_mean_size": 1.1}, "r²SCAN against HSE06": {"on_each_member's_sign": {"agree": 2, "disagree": 0}, "on_each_pair's_order": {"agree": 1, "disagree": 0}, "mean_difference": -0.105, "mean_absolute_difference_as_percent_of_the_mean_size": 17.4, "mean_absolute_difference_in_changes_between_members_as_percent_of_their_mean_size": 3.4}}}, {"quantity": "the top's height over the separated reactants, with the site neutral, any molecule in the gas and any carrier at the band edge of Si, in eV", "methods_and_checks": [{"for": ["no added charge"], "about": "Plane-wave PAW DFT, with waves that fade out about a cutoff of 510 eV and end at 561, the one k-point (¼, ¼, ¼) and 0.01 eV of Gaussian smearing. A learned potential proposed each route, and r²SCAN and HSE06 each relaxed its ends and its elastic band, unless a member's note says otherwise. The other hybrids are single points on HSE06's path, and the other functionals on r²SCAN's. Each member has its own lowest route, so the partner atoms can differ, as well as what the series changes. A route has a start and an end. Each is this route's own local minimum, with the reactants or the products side by side, and their lowest form can lie well under it. Against 10 measured activation energies of H₂'s reaction with dangling bonds and of the H's loss, with zero-point terms, HSE06 was 0.35 eV off on average (16% of their size). That missed our marks, but beat predicting no change between like cases. The others' mean misses were: HISS 0.36 eV (17%), r²SCAN 0.39 eV (18%). At the Si and Ge of a channel, its barriers counted from H₂ in the gas were on average 0.33 eV too low (21%), and its energies to free an H atom 0.48 eV too high (18%). Some of the measured barriers count from H₂ dissolved in the oxide, which could move that first error by 0.1 eV (6%) either way. Those are all in Si, SiGe, SiC or SiO₂, and no other material's, passivant's or step's energy was checked."}, {"for": ["+1"], "about": "Plane-wave PAW DFT, with waves that fade out about a cutoff of 510 eV and end at 561, the one k-point (¼, ¼, ¼) and 0.01 eV of Gaussian smearing. A learned potential proposed each route, and r²SCAN and HSE06 each relaxed its ends and its elastic band, unless a member's note says otherwise. The other hybrids are single points on HSE06's path, and the other functionals on r²SCAN's. Each member has its own lowest route, so the partner atoms can differ, as well as what the series changes. A route has a start and an end. Each is this route's own local minimum, with the reactants or the products side by side, and their lowest form can lie well under it. Against 10 measured activation energies of H₂'s reaction with dangling bonds and of the H's loss, with zero-point terms, HSE06 was 0.35 eV off on average (16% of their size). That missed our marks, but beat predicting no change between like cases. The others' mean misses were: HISS 0.36 eV (17%), r²SCAN 0.39 eV (18%). At the Si and Ge of a channel, its barriers counted from H₂ in the gas were on average 0.33 eV too low (21%), and its energies to free an H atom 0.48 eV too high (18%). Some of the measured barriers count from H₂ dissolved in the oxide, which could move that first error by 0.1 eV (6%) either way. Those are all in Si, SiGe, SiC or SiO₂, and no other material's, passivant's or step's energy was checked. For SiO₂ on Si(001) (model 2), the HSE06 barrier for holes from Si into amorphous SiO₂, as a mean over its interfaces, is 0.73 eV (16%) under the median of 4 laboratories' measurements. For SiO₂ on Si(001) (model 2), the HSE06 barrier for electrons from the valence edge of Si into amorphous SiO₂, as a mean over its interfaces, is 0.51 eV (12%) under the median of 2 laboratories' measurements. "}], "members": [{"member": "no added charge", "note": "It breaks Si133–H258. It forms O215–H258. ", "HSE06": 3.56, "HISS": 3.88, "r²SCAN": 3.53, "RPBE": 3.27}, {"member": "+1", "note": "It breaks Si133–H258. It forms O244–H258.", "HSE06": 2.48, "HISS": 2.52, "r²SCAN": 2.66}], "agreement": {"margin": 0.05, "all methods": {"on_each_member's_sign": {"agree": 2, "disagree": 0}, "on_each_pair's_order": {"agree": 1, "disagree": 0}}, "HISS against HSE06": {"on_each_member's_sign": {"agree": 2, "disagree": 0}, "on_each_pair's_order": {"agree": 1, "disagree": 0}, "mean_difference": 0.18, "mean_absolute_difference_as_percent_of_the_mean_size": 6.0, "mean_absolute_difference_in_changes_between_members_as_percent_of_their_mean_size": 25.9}, "r²SCAN against HSE06": {"on_each_member's_sign": {"agree": 2, "disagree": 0}, "on_each_pair's_order": {"agree": 1, "disagree": 0}, "mean_difference": 0.075, "mean_absolute_difference_as_percent_of_the_mean_size": 3.5, "mean_absolute_difference_in_changes_between_members_as_percent_of_their_mean_size": 19.4}}}]}